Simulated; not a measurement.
{"formula": "Pb3Bi2S6", "space_group": "Cmcm", "property": "relaxed structure and ground state", "method": {"name": "vdW-DF-cx", "program": "VASP 6.6.1", "in_general": "The crystal is relaxed with density functional theory in VASP, a plane-wave PAW code, using vdW-DF-cx, a nonlocal van der Waals functional, with spin. DFT starts from a learned potential's guess (PET-MAD or PET-OMat) where that lies near the starting structure, and from the starting structure too where the guess goes far. A few collinear magnetic orders are tried wherever a moment survives, and the relaxation keeps the starting symmetry unless such an order lowers it. All this is at 0 K, for perfectly ordered crystals, without zero-point energy, spin–orbit coupling or a Hubbard U. VASP gives the energies, forces and stresses, and our own optimiser moves the atoms and the cell, with the stress corrected for the finite cutoff.", "caveats": ["Spin–orbit coupling, which is left out, may narrow or close this gap. In our tests on 266 insulators with bismuth, pooled over methods from PBE and r²SCAN to hybrids and G₀W₀, it took 0.45 eV off the gap in the median, and up to 1.7.", "The real crystal has Pb and Bi mixed almost equally on two sites. This is an ordered model of it, with Bi on the one that it seems to prefer."]}, "structure": {"cell": {"a": 4.075, "b": 13.356, "c": 20.605}, "sites": [["Pb", "4c", 0, 0.179, 0.25], ["Bi", "8f", 0, 0.0833, 0.6335], ["Pb", "8f", 0, 0.3563, 0.5454], ["S", "4a", 0, 0, 0], ["S", "4c", 0, 0.8272, 0.25], ["S", "8f", 0, 0.2747, 0.1033], ["S", "8f", 0, 0.4489, 0.6654]], "relaxed_in": "vdW-DF-cx", "starting_structure": "a guess, made by exchanging Pb and Bi on two sites of an entry of the Crystallography Open Database", "before_relaxation": {"space_group": "Cmcm", "cell": {"a": 4.09, "b": 13.58, "c": 20.51}, "sites": [["Pb", "4c", 0, 0.1632, 0.25], ["Bi", "8f", 0, 0.082, 0.6428], ["Pb", "8f", 0, 0.3622, 0.5441], ["S", "4a", 0, 0, 0], ["S", "4c", 0, 0.81, 0.25], ["S", "8f", 0, 0.275, 0.087], ["S", "8f", 0, 0.457, 0.673]]}}, "values": {"volume_Å3_per_atom": 25.49, "density_g_per_cm3": 7.3, "formation_energy_eV_per_atom": -0.498, "band_gap_eV": 0.65, "least_direct_gap_eV": 0.65, "magnetic_order": "none"}, "notes_on_the_results": {"notes": ["Relaxed Pb₃Bi₂S₆: space group Cmcm, 22 atoms in the primitive cell, 25.49 Å³ per atom, 7.30 g/cm³", "Neighbours: Pb1 has 8 S (2 at 2.84, 4 at 3.18 and 2 at 3.28 Å). Bi has 6 S at 2.68 to 2.97 Å [BiS₆ octahedron, uneven bonds, angles 84 to 94°]. Pb2 has 6 S at 2.76 to 3.25 Å. S1 has 4 Pb at 2.95 Å and 2 Bi at 2.97 Å. S2 has 2 Bi at 2.68 Å and 2 Pb at 2.84 Å. S3 has 2 Bi at 2.85 Å and 4 Pb (2 at 2.94, 1 at 3.25 and 1 at 3.28 Å). S4 has 3 Pb (1 at 2.76 and 2 at 3.18 Å) and 2 Bi at 2.79 Å. The shortest Pb–Pb distance is 3.96 Å.", "DFT ends in this structure both from the starting structure and from a learned potential's guess.", "Formation energy: −0.498 eV per atom, from fcc Pb (space group Fm-3m), rhombohedral Bi (space group R-3m) and orthorhombic S₈ (space group Fddd).", "Magnetism: no moments survive from a start with parallel spins.", "Band gap (vdW-DF-cx): 0.65 eV, direct, at the zone-boundary point k = (0, 1, 0). Spin–orbit coupling, which is left out, may narrow or close this gap. In our tests on 266 insulators with bismuth, pooled over methods from PBE and r²SCAN to hybrids and G₀W₀, it took 0.45 eV off the gap in the median, and up to 1.7. Here k is in the reciprocal axes of the conventional cell."]}, "run_times": {"this_calculation": ["The learned potential PET-MAD, first guess at the structure, which DFT may not use (22 atoms): 9 s on 4 vCPUs (Intel Xeon).", "VASP, vdW-DF-cx single point, 3 runs (22 atoms): from 2.1 min (12 k-points, spin-polarised, light settings) to 2.3 h (40 k-points) on 32 vCPUs, summing to 2.4 h.", "The learned potential PET-OMat, finite-difference Hessian to precondition DFT's relaxation, 3 runs (22 atoms): 12 to 14 s each on 4 vCPUs (AMD EPYC), summing to 40 s.", "VASP, vdW-DF-cx relaxation, 3 runs (22 atoms): from 7.1 min (24 k-points, 4 steps) to 16 min (12 k-points, 6 steps) on 32 vCPUs, summing to 34 min.", "VASP, vdW-DF-cx single point with band energies (22 atoms, 40 k-points, bands at 75 k-points): 33 min on 32 vCPUs (AMD EPYC).", "Together these used 114 vCPU-hours."]}}